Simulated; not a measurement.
{"formula": "Mn23C6", "space_group": "Fm-3m", "property": "dilute substitutional solute", "of": {"solute": "Al"}, "method": {"name": "r²SCAN supercell, relaxed in a fixed cell and corrected for its strain", "program": "dft", "known_error": "In pure non-magnetic metals, plain r²SCAN missed 22 measured heats of solution by 0.13 eV on average and up to 0.5, 32 changes of volume by 0.6 Å³ and up to 3.8, with transition metals' the worst, and 18 bindings with a vacancy by 0.07 eV and up to 0.2, and all three heats at saturation were 0.3 to 0.7 eV too high; no compound was checked; no magnet was checked in this functional."}, "notes": ["An element's sites are numbered in the order in which the structure lists them.", "The remaining notes are on the crystal's structure and ground state.", "A non-collinear magnetic order, of which none was calculated, may be lower.", "r²SCAN can give a metal moments that are too large, or that the real one lacks, and can choose the wrong order.", "r²SCAN's large moments on Mn made several metals' volumes over 5% too large in our tests."], "caution": "The crystal's structure or ground state is in some doubt; see the notes after the results.", "values": {"replaces": "Mn", "site": ["Mn", "4a", 0, 0, 0], "heat_of_solution_from_its_element_eV": -0.74, "chemical_potential_of_the_replaced_atom_for_that_heat_from_its_element_eV": -0.07, "heat_of_solution_at_saturation_eV": -0.12, "change_of_volume_Å3_per_solute_atom": 2.1}, "structure": {"cell": {"a": 10.651}, "sites": [["Mn", "4a", 0, 0, 0], ["Mn", "8c", 0.25, 0.25, 0.25], ["Mn", "32f", 0.384, 0.384, 0.384], ["Mn", "48h", 0, 0.1687, 0.1687], ["C", "24e", 0.2832, 0, 0]], "relaxed_in": "r²SCAN", "starting_structure": "a measured one from the Crystallography Open Database"}, "ground_state": {"method": "r²SCAN", "program": "dft", "energy_above_hull_meV_per_atom": 94, "magnetic_order": "ferrimagnetic", "kind_of_order_is_decided_in_this_method": false}, "notes_on_the_results": {"notes": ["One atom of Al took the place of one of Mn or C in a ferrimagnetic supercell of 116 atoms that repeats every 10.6 Å, and the atoms were relaxed in the fixed cell. Each of eight unlike sites was calculated.", "Its heat of solution on Mn1 is −0.74 eV, counted from fcc Al (space group Fm-3m), so dissolving it gives off heat. By these energies the host lies above a mixture of other phases, and so can't grow in equilibrium. The conditions that those would set stand in for its growth, with a chemical potential, counted from the element at 0 K, of −0.07 eV for Mn. The heat would be −0.43 eV on Mn2, −0.38 eV on Mn4, −0.16 eV on Mn4, −0.04 eV on Mn4, 0.14 eV on Mn3, 1.87 eV on C and 2.06 eV on C. At saturation the heat on Mn1 is −0.12 eV, with chemical potentials, counted from the elements at 0 K, of −0.62 eV for Al and −0.07 eV for Mn, in equilibrium with solid Mn₄C from our own calculations and solid Mn₃AlC from the Materials Project. That heat depends on how stable solid Mn₄C really is, for which only a predicted structure was used. With little or no cost even then, it may dissolve far beyond the dilute limit, or form a compound that isn't listed. The host lies 94 meV per atom above its competing phases of other formulas, and is taken as level with them for the chemical potentials, which is a convention: setting them by the host and some of those phases could move a heat by many times that much.", "With the Al on Mn1, relaxing moves the nearest atoms: 12 Mn by under 0.01 Å. The Al stays on the site, and as nearest neighbours has 12 Mn at 2.48 to 2.60 Å. By the cell's stress and the host's bulk modulus, each atom of Al would swell the crystal by 2.1 Å³, or 21% of a mean atom's volume. The Al has next to no moment. It changes the crystal's net moment by +4.56 μB.", "On Mn2 the Al would change the volume by +0.9 Å³, and has 16 Mn at 2.52 to 2.95 Å. On Mn4 it would change the volume by +1.2 Å³, and has 2 C at 2.25 to 2.27 Å and 10 Mn at 2.42 to 2.64 Å. On Mn4 it would change the volume by +2.7 Å³, and has 2 C at 2.29 Å and 10 Mn at 2.44 to 2.65 Å. On Mn4 it would change the volume by +2.3 Å³, and has 2 C at 2.27 to 2.33 Å and 10 Mn at 2.43 to 2.67 Å. On C it would change the volume by +18.0 Å³, and has 9 Mn at 2.29 to 2.74 Å.", "No site between the atoms was calculated. Each cell was relaxed again after the Al had been pushed 0.3 Å off its place, so that no symmetry could hold it. That gained no more than 0.02 eV. A lower form may still have been missed. Zero-point motion and the entropy of vibrations are left out.", "The remaining notes are on the crystal's structure and ground state.", "The magnetic order is undecided, since the lowest states are too close to rank with confidence.", "In its magnetic order, a distortion strains the crystal by up to 0.4% and shifts atoms by up to 0.10 Å, which is averaged out in the structure that is given."]}, "run_times": {"this_property": ["Choice of a supercell, 2 runs: 1 s each on 16 vCPUs (Intel Xeon).", "r²SCAN single point, 9 runs (spin-polarised): from 69 s (29 atoms, 8×8×8 k-mesh) to 19 min (116 atoms, 128 k-points) on 16 vCPUs (AMD EPYC), summing to 88 min.", "r²SCAN single point, 2 runs (116 atoms, 128 k-points, spin-polarised): 10 to 14 min each on 32 vCPUs.", "r²SCAN relaxation in a fixed cell, 24 runs (116 atoms, 3×3×3 k-mesh, spin-polarised): from 3.4 min (6 steps) to 28 min (13 steps) on 16 vCPUs (AMD EPYC), summing to 4.2 h.", "Together these used 103 vCPU-hours.", "Its runs, timed or not, include those on the perfect crystal, but not any shared ones behind its elements' energies and its competing phases."]}}